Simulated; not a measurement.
{"formula": "Mg2TeSe", "space_group": "I-42d", "property": "point defect", "of": {"defect": "interstitial H"}, "method": {"name": "DD-RSH-CAM supercell at one k-point, with the atoms held where r²SCAN+rVV10 left them after a search in PBEsol, and corrected for its size", "program": "VASP 6.6.1, with our DFT code for the band gap and the permittivities, and pydefect 0.10.1 for the correction", "known_error": "Hydrogen's levels were 0.13 eV from measured ones on average in eight semiconductors, though in wide gaps it came out deep where a shallow state is also seen."}, "notes": ["Charges from +1 to −1 were calculated, in a supercell of 48 atoms whose images lie 11.6 Å apart. There, at one mean-value k-point, away from Γ, VASP relaxed ten defect structures with PBEsol, and then, with r²SCAN+rVV10, the best at each charge that the defect held. A relaxation stops, often at its first step in the second functional, once it is predicted to gain under 4 meV more in the first or 8 meV in the second, and that gain is counted. One that runs out of steps may have up to 50 meV left. The size correction (after Kumagai and Oba) uses a static permittivity of 7.0 to 7.1 by axis.", "VASP then ran DD-RSH-CAM on four of the defect's structures and on the perfect cell, with the atoms held. Those are the states that were stable in r²SCAN or might become so, and the hybrid hasn't tested any other charge. The valence-band top is the perfect cell's highest level, moved by r²SCAN's step from its k-point to the true top, and the gap of 4.0 eV is DD-RSH-CAM's by our DFT code. These values leave out spin–orbit coupling, which narrows the ground state's gap by 0.17 eV. DD-RSH-CAM's share of exact exchange falls from 100% at short range to 21% at long range, which is the inverse of the crystal's electronic permittivity, and is half way between at 0.4 Å.", "Only its likeliest places were calculated, so a lower one may have been missed. Only the nearest neighbours are listed, so longer bonds may be left out.", "The remaining notes are on the crystal's structure and ground state.", "The gap in r²SCAN+rVV10 is typically 20 to 30% too narrow, by our tests.", "With spin–orbit coupling a gap in r²SCAN+rVV10 is usually too narrow, so it needn't be nearer the real one than the gap without."], "structure": {"cell": {"a": 6.189, "c": 12.314}, "sites": [["Mg", "8d", 0.2773, 0.25, 0.125], ["Te", "4a", 0, 0, 0], ["Se", "4b", 0, 0, 0.5]], "relaxed_in": "r²SCAN+rVV10", "starting_structure": "a calculated one from the Alexandria database"}, "values": {"host_band_gap_eV": 4.02, "stable_charges": [1, -1], "transition_levels": [{"charges": "+1/-1", "above_valence_band_eV": 2.03, "below_conduction_band_eV": 1.99}]}, "ground_state": {"method": "r²SCAN+rVV10", "program": "our DFT code", "energy_above_hull_meV_per_atom": 22, "magnetic_order": "none"}, "notes_on_the_results": {"notes": ["As the Fermi level rises through the gap, the defect's charge goes from +1 to −1. (+1/−1) lies 2.03 eV above the valence-band top and 1.99 eV below the conduction-band bottom. It takes more than one electron at once (negative U), and there the charge 0 lies 0.57 eV higher.", "Counting from the valence-band top, the study from r²SCAN+rVV10's energies, in HSE06's gap of 3.3 eV, has (+1/−1) at 1.51 eV. That puts (+1/−1) 1.76 eV below HSE06's conduction-band bottom.", "At a charge of +1, it has 1 Te at 1.68 Å. At a charge of −1, it has 3 Mg at 1.98 to 2.20 Å.", "The remaining notes are on the crystal's structure and ground state.", "An estimate puts this formula's other structure higher. It rests on a stored DFT result in our DFT code's r²SCAN, shifted by a fit to the scale of our DFT code's r²SCAN+rVV10. Only the shift depends on a structure that a learned potential relaxed."]}, "run_times": {"this_property": ["Our DFT code, r²SCAN DFPT permittivity and Born charges with their ground state (8 atoms, 75 k-points, further k-points of its own for the field's response): 12 s on 16 vCPUs (AMD EPYC).", "Our DFT code, RPA@r²SCAN dielectric matrix at one q-point with its ground state (8 atoms, 4 k-points, 984 empty bands, 150 eV screening cutoff): 17 s on 16 vCPUs (AMD EPYC).", "Our DFT code, DD-RSH-CAM single point (8 atoms, 75 k-points): 45 s on 16 vCPUs (AMD EPYC).", "Our DFT code, DD-RSH-CAM's screened stand-in single point with band energies (8 atoms, 75 k-points, bands at 2 k-points): 76 s on 16 vCPUs (AMD EPYC).", "Our DFT code, r²SCAN single point, 2 runs (8 atoms): 7 s (36 k-points) and 9 s (144 k-points) on 4 vCPUs (AMD EPYC).", "Our DFT code, r²SCAN single point with band energies, 3 runs (8 atoms): from 10 s (36 k-points, bands at 9 k-points) to 12 s (36 k-points, bands at 49 k-points) on 4 vCPUs (AMD EPYC), summing to 33 s.", "Our DFT code, HSE06 single point with band energies (8 atoms, 3×3×3 k-mesh, bands at 2 k-points): 22 s on 16 vCPUs (AMD EPYC).", "Our DFT code, r²SCAN DFPT Γ-point phonons, permittivity and Born charges with their ground state (8 atoms, 36 k-points, further k-points of its own for the field's response): 87 s on 4 vCPUs (AMD EPYC).", "pydefect, finite-size charge corrections, 19 runs: 2 to 3 s each on 4 vCPUs (AMD EPYC), summing to 47 s.", "Its runs, timed or not, include those on the perfect crystal, and the semilocal search for the defect's structures."]}}